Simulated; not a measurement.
{"formula": "BaIrZnIn2", "space_group": "P4/mmm", "property": "electric field gradients and quadrupole couplings", "method": {"name": "r²SCAN", "program": "dft", "known_error": "These runs use the DFT code's usual PAW data, as the ground state did."}, "notes": ["The gradients are for atoms at rest. Vzz is the tensor's principal value of largest size. A coupling is the size of eQVzz/h, for the isotope's tabulated quadrupole moment Q (Stone, IAEA, INDC(NDS)-0833, 2021).", "Spin–orbit coupling is left out, which can move the gradients at and beside Ir and In. In our tests it moved some heavy elements' by next to nothing, and Bi's in Bi₂Se₃ by over half.", "The gradients are those of the magnetic state, whose order, uneven filling of the orbitals or slight distortion can give a site a gradient or an asymmetry that the structure's symmetry forbids. Where it makes a site's atoms differ, the largest is given. An NQR line leaves out the hyperfine field of that order, which would split it."], "caution": "Some of these results are doubtful; see the notes after them.", "structure": {"cell": {"a": 5.152, "c": 4.98}, "sites": [["Ba", "1a", 0, 0, 0], ["Ir", "1d", 0.5, 0.5, 0.5], ["Zn", "1c", 0.5, 0.5, 0], ["In", "2e", 0, 0.5, 0.5]], "relaxed_in": "r²SCAN", "starting_structure": "a calculated one from the Alexandria database"}, "values": {"sites": {"Ba": {"Vzz_1e21_V_per_m2": 0.14, "asymmetry": 0.0, "isotope": "137Ba", "quadrupole_coupling_size_MHz": 0.796, "highest_NQR_line_MHz": 0.398}, "Ir": {"Vzz_1e21_V_per_m2": -3.93, "asymmetry": 0.0, "Vzz_axis": "along c (towards a neighbouring Zn)", "isotope": "191Ir", "quadrupole_coupling_size_MHz": 77.6, "highest_NQR_line_MHz": 38.8}, "Zn": {"Vzz_1e21_V_per_m2": -14.9, "asymmetry": 0.0, "isotope": "67Zn", "quadrupole_coupling_size_MHz": 44.1, "highest_NQR_line_MHz": 13.2}, "In": {"Vzz_1e21_V_per_m2": -35.4, "asymmetry": 0.07, "isotope": "115In", "quadrupole_coupling_size_MHz": 662, "highest_NQR_line_MHz": 110}}}, "ground_state": {"method": "r²SCAN", "program": "dft", "energy_above_hull_meV_per_atom": 63, "magnetic_order": "ferromagnetic", "kind_of_order_is_decided_in_this_method": false}, "notes_on_the_results": {"notes": ["By Löwdin's projections in the DFT code, Ir's d orbitals hold 8.27 electrons, and dxy + dx²−y² − (dxz + dyz)/2 − dz² is −0.14, with z along the axis of Vzz. These counts move charge from anions to cations, so they compare only between sites with like neighbours, and to about 0.03 electron. A positive imbalance makes Vzz more positive, but uneven p orbitals, which aren't counted, often outweigh it.", "The gradient at Ir is less sure than the known error says.", "At Ba, Zn and In, a coarser mesh of k-points may change the gradient by up to a quarter, or by 0.04 × 10²¹ V/m² where it is small.", "The remaining notes are on the crystal's structure and ground state.", "The magnetic order is undecided, since the lowest states are too close to rank with confidence. DFT often gives a metal weak moments that the real one lacks, so this one's may not be real."]}, "run_times": {"this_property": ["r²SCAN single point with electric field gradients (5 atoms, 2,904 k-points, spin-polarised): 86 s on 4 vCPUs (Intel Xeon).", "r²SCAN single point with electric field gradients on a coarser k-mesh as a check (5 atoms, 1,400 k-points, spin-polarised): 74 s on 4 vCPUs (Intel Xeon).", "r²SCAN single point (5 atoms, 640 k-points, spin-polarised): 55 s on 4 vCPUs (AMD EPYC).", "Together these used 14 vCPU-minutes."]}}